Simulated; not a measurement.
{"formula": "Am7O12", "space_group": "R-3", "property": "relaxed structure and formation energy", "method": {"name": "r²SCAN", "program": "dft", "known_error": "On compounds of Pa to Cm in our tests, with or without rVV10, it missed over 50 measured formation enthalpies by 0.07 to 0.08 eV per atom and 147 volumes by 2.2% on average."}, "notes": ["DFT took every step of the relaxation. No distortion of lower symmetry was looked for, except any that an order of spins or orbitals brings, so the crystal may be unstable against one.", "The values with spin–orbit coupling rest on a further run, with no atom moved and the spins started along c. All the others leave it out. With Pa to Cm we haven't tested the coupling's effect on the formation energy against measurement, and it can differ much between functionals and between programs.", "The hull is built from a list of measured and predicted phases of these elements, in the same method. Most of those were relaxed by a learned potential and then loosely by DFT, which in a few left the potential's cell as it was.", "In our tests the cohesive energies of Th to Cm missed by up to 1 eV per atom.", "The density takes Am's mass number as 243.", "A label such as Am1 counts that element's sites, in the structure's order.", "Our list of phases has no other structure of this formula, so none was compared.", "Nearly all the compounds of Am from which the hull is built are copies of like elements' compounds, so a missing competing phase is likelier than usual.", "A partly filled 5f shell has several states in r²SCAN, and a calculation can end in one that is up to 0.1 eV per atom above the lowest, with another gap and another ranking of the magnetic orders. In our tests against measurement, r²SCAN bound trivalent americium too weakly, by about 0.8 eV for each Am atom, and tetravalent by 0.4. So it can make americium divalent where it really isn't.", "The moments on americium are the spins alone, without the orbital moment, which opposes the spin and is usually as large or larger. The real moments on americium, and their order, may be quite different, or they may vanish.", "Americium has no stable isotope, so this crystal is radioactive.", "r²SCAN can give a metal moments that are too large, or that the real one lacks, and can choose the wrong order."], "caution": "Some of these results are doubtful; see the notes after them.", "values": {"formation_energy_eV_per_atom": -3.207, "energy_above_hull_meV_per_atom": 0, "cohesive_energy_eV_per_atom": 5.84, "band_gap_eV": 0.0, "states_at_fermi_level_per_eV_per_atom": 0.39, "unenhanced_sommerfeld_coefficient_mJ_per_K2_per_mol_of_atoms": 0.91, "density_g_per_cm3": 11.07, "volume_Å3_per_atom": 14.95, "magnetic_order": "ferromagnetic", "kind_of_order_is_decided_in_this_method": true, "net_moment_μB_per_formula_unit": 39.0, "formation_energy_with_spin_orbit_eV_per_atom": -3.301, "band_gap_with_spin_orbit_eV": 0.0, "states_at_fermi_level_with_spin_orbit_per_eV_per_atom": 0.55, "dimensions_of_bonding": 3, "is_polar": false, "nearest_neighbours_Å": {"Am–O": 2.22}, "neighbours": {"Am1": "6 O at 2.22 Å [AmO₆ octahedron, angles 79 to 101°]", "Am2": "7 O at 2.26 to 2.55 Å", "O1": "4 Am at 2.26 to 2.44 Å", "O2": "4 Am at 2.22 to 2.55 Å"}, "shortest_distances_of_other_pairs_Å": {"Am–Am": 3.7}, "lowest_mixture_of_other_formulas": [{"formula": "Am9O16", "space_group": "P-1", "share_of_atoms": 0.789, "formation_energy_eV_per_atom": -3.191, "structure_is_by_analogy": true}, {"formula": "Am2O3", "space_group": "Ia-3", "share_of_atoms": 0.21, "formation_energy_eV_per_atom": -3.215}], "energy_above_that_mixture_meV_per_atom": -10}, "structure": {"cell": {"a": 10.171, "c": 9.513}, "sites": [["Am", "3a", 0, 0, 0], ["Am", "18f", 0.0472, 0.2562, 0.6544], ["O", "18f", 0.0326, 0.2234, 0.3993], ["O", "18f", 0.0416, 0.2119, 0.8933]], "relaxed_in": "r²SCAN", "before_relaxation": {"source": "a guess, made by putting other elements into another crystal's structure, with its cell estimated from like compounds, by learned potentials and a fit to DFT's volumes", "space_group": "R-3", "cell": {"a": 10.148, "c": 9.405}, "sites": [["Am", "3a", 0, 0, 0], ["Am", "18f", 0.0481, 0.2568, 0.6536], ["O", "18f", 0.036, 0.2226, 0.3999], ["O", "18f", 0.0442, 0.2166, 0.8946]]}}, "notes_on_the_results": {"notes": ["The states at the Fermi level are averaged over about 0.1 eV. Its bands overlap so little that this average may be what gives it most of them, so they and the Sommerfeld coefficient are only rough.", "Through its 6 O, Am1 shares edges with 6 Am, and corners with 6 Am (Am–O–Am 128°). Through its 7 O, Am2 shares edges with 9 Am, and corners with 3 Am.", "The formation energy is relative to distorted double hcp Am (antiferromagnetic in r²SCAN, unlike the real metal) and O₂ molecules.", "The relaxed crystal is itself among the listed phases, one built by analogy with a form of Ce₇O₁₂.", "Any gap is under 0.05 eV, as the valence and conduction bands touch or nearly do. r²SCAN puts the filled 5f levels of americium too high and the empty ones too low, which can close a gap, and then makes its magnetic order unreliable. Such salts are usually insulators, so the real crystal may well have a gap.", "Spin–orbit coupling's change in the states at the Fermi level is so large that it may come from a sharp peak in the density of states, and is then unreliable."]}, "run_times": {"relaxation_and_ground_state": ["r²SCAN single point (19 atoms, 54 k-points, spin-polarised): 82 s on 4 vCPUs (Intel Xeon).", "r²SCAN single point, 16 runs (spin-polarised): from 13 s (38 atoms, 50 k-points, light settings) to 17 min (38 atoms, 180 k-points) on 16 vCPUs, summing to 40 min.", "r²SCAN relaxation, 4 runs (spin-polarised): from 79 s (19 atoms, 160 k-points, 6 steps) to 47 min (76 atoms, 49 k-points, 7 steps) on 16 vCPUs, summing to 67 min.", "r²SCAN single point with band energies, 2 runs (19 atoms, 325 k-points, spin-polarised): 39 s (bands at 19 k-points) and 3.9 min (bands at 156 k-points) on 16 vCPUs.", "r²SCAN single point with density of states (19 atoms, 81 k-points, 648-point k-mesh for the density of states, spin-polarised): 29 s on 16 vCPUs (AMD EPYC).", "r²SCAN+SOC single point with density of states (19 atoms, 81 k-points, 648-point k-mesh for the density of states): 8.5 min on 16 vCPUs (Intel Xeon).", "Together these used 32 vCPU-hours."]}}